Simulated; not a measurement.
{"formula": "HoCo12B6", "space_group": "R-3m", "property": "plasma frequency and Fermi velocity", "method": {"name": "r²SCAN", "program": "Our DFT code and BoltzTraP2 26.3.1", "known_error": "In our tests on 28 metals, its plasma frequencies missed the measured ones by 13% in the median and were mostly too high, most of all in the magnets Fe and FeSn, at 1.7 and 2.6 times the measured."}, "notes": ["BoltzTraP2 interpolated the bands from 358 irreducible k-points. The sums over the Fermi surface are at 300 K, without spin–orbit coupling. The plasma frequency is Drude's, unscreened. All electrons are taken to have one mean free path λ, which isn't calculated. Correlations that make electrons heavier are left out.", "These are the figures of the magnetic order that is given, and can change much with that order.", "The remaining notes are on the crystal's structure and ground state.", "Ho is calculated as trivalent, with its 4f electrons held in the core, so their moment and levels are left out. Its PAW file is pslibrary's, regenerated with an added f projector that was set by agreement with VASP.", "r²SCAN puts the magnetic metals Cr, Fe and Co too low in energy beside many of their compounds, so one that has been made can seem unstable, most of all where that element is among its competing phases.", "r²SCAN can give a metal moments that are too large, or that the real one lacks, and can choose the wrong order."], "structure": {"cell": {"a": 9.332, "c": 7.346}, "sites": [["Ho", "3a", 0, 0, 0], ["Co", "18g", 0.3676, 0, 0.5], ["Co", "18h", 0.0905, 0.9095, 0.3664], ["B", "18h", 0.1495, 0.8505, 0.6193]], "relaxed_in": "r²SCAN", "starting_structure": "a calculated one from the Materials Project"}, "values": {"plasma_frequency_eV": 2.77, "rms_fermi_velocity_1e5_m_per_s": 2.19, "resistivity_times_mean_free_path_1e-16_ohm_m2": 16.9, "lowest_plasma_frequency_eV": 2.45, "highest_plasma_frequency_eV": 2.91, "resistivity_times_mean_free_path_along_best_axis_1e-16_ohm_m2": 16.7, "resistivity_times_mean_free_path_along_worst_axis_1e-16_ohm_m2": 17.3, "spin_polarisation_of_current_percent": 53}, "ground_state": {"method": "r²SCAN", "program": "our DFT code", "energy_above_hull_meV_per_atom": 26, "magnetic_order_without_4f_moments": "ferromagnetic"}, "notes_on_the_results": {"notes": ["The plasma frequency is 2.91 eV in the ab plane and 2.45 along c, with a root mean square of 2.77.", "The resistivity times λ is 16.7 × 10⁻¹⁶ Ω m² in the ab plane and 17.3 along c, with a harmonic mean of 16.9.", "The mean plasma frequency is 2.42 eV for the majority spin and 1.34 eV for the minority spin, which add in squares. In these sums the two spins have 0.21 and 0.39 states per eV and atom, with root-mean-square velocities of 3.26 and 1.31 × 10⁵ m/s. With one relaxation time, the current's spin polarisation is 53%, in favour of the majority spin."]}, "run_times": {"this_property": ["Our DFT code, r²SCAN single point with band energies, 6 runs (19 atoms, 1,024 k-points, spin-polarised): from 48 s (bands at 55 k-points) to 92 s (bands at 320 k-points) on 16 vCPUs (AMD EPYC), summing to 6.5 min.", "BoltzTraP2, band interpolation and Boltzmann transport, 3 runs (19 atoms): from 6 s (22 bands, 55 irreducible k-points) to 7 s (23 bands, 358 irreducible k-points) on 4 vCPUs (AMD EPYC), summing to 20 s.", "Together these used 1.8 vCPU-hours."]}}